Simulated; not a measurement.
{"formula": "AgMgF3", "space_group": "R-3c", "property": "band gap under pressure", "method": {"name": "r²SCAN, from cells of slightly less and more volume with the shape and atoms relaxed, at 0 K", "program": "dft", "known_error": "In our tests of r²SCAN on nine mostly stiff crystals without moments, the gap's dE/d ln V was on average 1.0 eV from the measured one and its dE/dP 7 meV per GPa, though a soft crystal's error per GPa can be many times that."}, "notes": ["The remaining notes are on the crystal's structure and ground state.", "r²SCAN puts Cu's and Ag's filled d levels too high, so such a compound's gap is typically 1 to 2 eV too narrow, and can close."], "caution": "Some of these results are doubtful; see the notes after them.", "values": {"gap_slope_with_pressure_meV_per_GPa": 8.8, "gap_slope_with_log_volume_eV": -0.83, "least_direct_gap_slope_with_log_volume_eV": -1.37, "hydrostatic_bulk_modulus_GPa": 94.2}, "structure": {"cell": {"a": 5.527, "c": 13.507}, "sites": [["Ag", "6a", 0, 0, 0.25], ["Mg", "6b", 0, 0, 0], ["F", "18e", 0.4398, 0, 0.25]], "relaxed_in": "r²SCAN", "starting_structure": "a calculated one from the Materials Project"}, "ground_state": {"method": "r²SCAN", "program": "dft", "energy_above_hull_meV_per_atom": 0, "band_gap_eV": 2.76, "magnetic_order": "none"}, "notes_on_the_results": {"notes": ["With 2% less and more volume (steps of 0.02 in ln V), and the shape and atoms relaxed, the pressure changes by +1.97 and −1.80 GPa, which is a bulk modulus of 94.2 GPa. Each 1% of volume changes a by 0.29% and c by 0.42%.", "The r²SCAN gap changes by +18 meV when squeezed and by −16 meV when stretched, so dE/d ln V is −0.83 eV and dE/dP is 8.8 meV per GPa.", "The least direct gap changes by +29 meV when squeezed and by −26 meV when stretched, so its dE/d ln V is −1.37 eV and its dE/dP is 14.6 meV per GPa.", "Its elastic constants didn't settle whether the structure is mechanically stable, and these results are for it with its symmetry kept.", "A slope of under 1 eV in the volume is within the method's error, so even its sign is unsure.", "The remaining notes are on the crystal's structure and ground state.", "Learned potentials relaxed some other structures of this formula and put them higher, and DFT didn't calculate them, so one may still be lower."]}, "run_times": {"this_property": ["r²SCAN relaxation in a fixed cell, 5 runs (10 atoms, 7×7×7 k-mesh): from 5 s (1 step) to 9 s (3 steps) on 16 vCPUs (AMD EPYC), summing to 36 s.", "r²SCAN single point with band energies, 3 runs (10 atoms, bands at 41 k-points): from 7 s (4×4×4 k-mesh) to 8 s (108 k-points) on 4 vCPUs (AMD EPYC), summing to 22 s.", "Together these used 11 vCPU-minutes."]}}